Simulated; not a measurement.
{"formula": "Ca2SCl2", "space_group": "R-3m", "property": "refractive index and optical absorption", "method": {"name": "r²SCAN+rVV10 by independent particles, moved to HSE06's gap, without excitons, local fields, phonons or spin–orbit coupling", "program": "dft", "known_error": "In our tests on 54 crystals with direct gaps over 1.2 eV, it missed the refractive index measured below the gap by 3% on average, while Abbe numbers were about a quarter too high, and absorption near the edge was often only half the measured."}, "notes": ["Local fields would lower the index and the absorption most for light polarised perpendicular to its layers. In our tests on four layered semiconductors, that index less the one within the layers was 0.2 to 0.6 too high, so a large birefringence may be half the real one, and a small one many times too small or of the wrong sign.", "Coordinates of k are in the reciprocal axes of the conventional cell.", "The remaining notes are on the crystal's structure and ground state.", "The gap in r²SCAN+rVV10 is typically 20 to 30% too narrow, by our tests."], "values": {"refractive_index_at_long_wavelengths": 1.84, "electronic_permittivity": 3.38, "refractive_index_at_589_nm": 1.88, "refractive_index_at_589_nm_by_polarisation": {"across c": 1.89, "along c": 1.85}, "birefringence_at_long_wavelengths": 0.036, "birefringence_at_589_nm": 0.04, "abbe_number": 30, "onset_of_direct_absorption_at_1_per_μm_eV": 5.43, "onset_above_band_gap_eV": 0.57, "onset_of_direct_absorption_at_10_per_μm_eV": 5.46, "direct_absorption_at_589_nm_per_μm": 0, "efficiency_of_an_ideal_solar_cell_0.5_μm_thick_by_direct_absorption_percent": 0.0}, "structure": {"cell": {"a": 4.04, "c": 27.14}, "sites": [["Ca", "6c", 0, 0, 0.3938], ["S", "3a", 0, 0, 0], ["Cl", "6c", 0, 0, 0.221]], "relaxed_in": "r²SCAN+rVV10", "starting_structure": "a calculated one from the Alexandria database"}, "ground_state": {"method": "r²SCAN+rVV10", "program": "dft", "energy_above_hull_meV_per_atom": 21, "magnetic_order": "none"}, "notes_on_the_results": {"notes": ["Every transition is moved up by 0.79 eV, which makes the least direct gap 5.43 eV, as in HSE06. The band gap in HSE06 is 4.86 eV, and without phonons nothing is absorbed between the two.", "The transition across r²SCAN+rVV10's least direct gap, at the zone-boundary point k = (0, 0.5, 1), is allowed: its Kane energy 2|p|²/m is 2.13 eV, as a mean over polarisations (3.2 across c and 0.00 along c).", "Some polarisation reaches 1 per μm at 5.43 eV, and at 5.60 eV all of them do, a spread of 0.17 eV. By axis, it is first reached at 5.43 eV across c and 5.60 eV along c.", "Up to 12 eV, the mean ε₂, smoothed by 0.1 eV, has peaks of 3.3 at 6.1 eV and 6.0 at 8.7 eV.", "The onsets share the error of HSE06's gap. In our tests on crystals other than halides to which it gave 4 to 6 eV, HSE06 missed 14 measured band gaps by 0.4 eV on average, nearly always too narrow, and 28 edges of absorption by as much, either way."]}, "run_times": {"this_property": ["HSE06 single point with band energies (5 atoms, 49 k-points, bands at 3 k-points): 8 s on 16 vCPUs (AMD EPYC).", "r²SCAN+rVV10 single point with independent-particle optics (5 atoms, 121 k-points, 54 bands, k·p interpolation between the k-points): 33 s on 4 vCPUs (Intel Xeon).", "r²SCAN+rVV10 single point with independent-particle optics (5 atoms, 121 k-points, 1 k-point for the optics, 24 empty bands): 13 s on 4 vCPUs (Intel Xeon).", "Together these used 5.2 vCPU-minutes."]}}